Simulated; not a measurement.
{"formula": "K4VBr6", "space_group": "R-3c", "property": "relaxed structure and formation energy", "method": {"name": "r²SCAN+U+rVV10 (U = 1 eV on V)", "program": "dft", "known_error": "On oxides and halides with a U in our tests, it missed measured formation enthalpies by 0.03 eV per atom and volumes by 2% on average. Its competing phases and elements may have used any of our builds. Put on one zero, their energies agreed within 0.13 meV per atom in nine of ten, but about one magnetic run in fifty ended in another state."}, "notes": ["A learned potential took the relaxation's first steps, and DFT finished it. No distortion of lower symmetry was looked for, except any that an order of spins or orbitals brings, so the crystal may be unstable against one.", "The hull is built from a list of measured and predicted phases of these elements, in the same method. Most of those were relaxed by a learned potential and then loosely by DFT, which in a few left the potential's cell as it was.", "The energies of the metals with a U, and of O₂, F₂ and Cl₂, each have a shift that is fitted to measured formation enthalpies.", "A label such as K1 counts that element's sites, in the structure's order.", "The formation energy is relative to bcc K, V's fitted energy and solid Br₂.", "Our list of phases has no other structure of this formula, so none was compared.", "In our tests on five chlorides and bromides, the gap in r²SCAN with a U was up to 1.5 eV too narrow.", "r²SCAN+U+rVV10 can choose the wrong magnetic order, or give one to a crystal that really has none."], "caution": "Some of these results are doubtful; see the notes after them.", "structure": {"cell": {"a": 12.45, "c": 15.421}, "sites": [["K", "6a", 0, 0, 0.25], ["K", "18e", 0.3789, 0, 0.25], ["V", "6b", 0, 0, 0], ["Br", "36f", 0.0325, 0.1902, 0.3997]], "relaxed_in": "r²SCAN+U+rVV10 (U = 1 eV on V)", "before_relaxation": {"source": "a guess, made by putting other elements into another crystal's structure, and relaxing or resizing it with learned potentials", "space_group": "R-3c", "cell": {"a": 12.619, "c": 15.524}, "sites": [["K", "6a", 0, 0, 0.25], ["K", "18e", 0.3769, 0, 0.25], ["V", "6b", 0, 0, 0], ["Br", "36f", 0.0305, 0.1872, 0.4009]]}}, "values": {"formation_energy_eV_per_atom": -1.775, "energy_above_hull_meV_per_atom": 0, "band_gap_eV": 3.31, "gap_is_direct": false, "least_direct_gap_eV": 3.33, "density_g_per_cm3": 3.31, "volume_Å3_per_atom": 31.36, "magnetic_order": "antiferromagnetic", "kind_of_order_is_decided_in_this_method": false, "net_moment_μB_per_formula_unit": 0.0, "dimensions_of_bonding": 3, "is_polar": false, "nearest_neighbours_Å": {"V–Br": 2.68, "K–Br": 3.18}, "neighbours": {"K1": "6 Br at 3.18 Å [distorted KBr₆ trigonal prism]", "K2": "8 Br at 3.31 to 3.47 Å", "V": "6 Br at 2.68 Å [VBr₆ octahedron]", "Br": "1 V at 2.68 Å and 5 K at 3.18 to 3.47 Å"}, "shortest_distances_of_other_pairs_Å": {"K–V": 3.86}, "lowest_mixture_of_other_formulas": [{"formula": "KBr", "space_group": "Fm-3m", "share_of_atoms": 0.545, "formation_energy_eV_per_atom": -1.979, "structure_is_from": "the Materials Project"}, {"formula": "KVBr3", "space_group": "Pnma", "share_of_atoms": 0.455, "formation_energy_eV_per_atom": -1.528, "structure_is_by_analogy": true}], "energy_above_that_mixture_meV_per_atom": -1}, "notes_on_the_results": {"notes": ["The relaxed crystal is itself among the listed phases, one built by analogy with a form of K₄MnBr₆.", "The magnetic order is undecided, since the lowest states are too close to rank with confidence. The spins lie 7.6 Å or more apart and hardly couple, so they would be paramagnetic at all but the lowest temperatures.", "The gap depends on the order: in r²SCAN+U+rVV10 and on the same k-points, another state, with a net moment of 3.0 μB per formula unit, has a gap that is 0.09 eV narrower.", "Occupations of the d shells' natural orbitals, out of 1 for each spin, with U = 1 eV on V: V, majority 0.99 × 3, 0.16 × 2 and minority 0.12 × 2, 0.03 × 3.", "The band gap is indirect, from the zone-boundary point k = (0, 0.5, 1) to Γ. The least direct gap lies at the zone-boundary point k = (0.5, 0, 0.5). Here k is in the reciprocal axes of the conventional cell."]}, "run_times": {"relaxation_and_ground_state": ["The learned potential PET-OMat, first guess at the structure, which DFT may not use (22 atoms): 8 s on 4 vCPUs (Intel Xeon).", "r²SCAN+U+rVV10 single point, 8 runs (spin-polarised): from 7 s (22 atoms, 3×3×3 k-mesh) to 64 s (44 atoms, 8 k-points, light settings) on 16 vCPUs, summing to 3.1 min.", "r²SCAN+U+rVV10 single point (22 atoms, 16 k-points, spin-polarised, light settings): 38 s on 4 vCPUs (Intel Xeon).", "r²SCAN+U+rVV10 relaxation (22 atoms, 3×3×3 k-mesh, spin-polarised, 5 steps): 36 s on 16 vCPUs (Intel Xeon).", "r²SCAN+U+rVV10 single point (22 atoms, 3×3×3 k-mesh, light settings): 26 s on 4 vCPUs (Intel Xeon).", "r²SCAN+U+rVV10 single point with band energies, 2 runs (22 atoms, 54 k-points, spin-polarised): 21 s (bands at 35 k-points) and 33 s (bands at 21 k-points) on 16 vCPUs.", "Together these used 79 vCPU-minutes."]}}